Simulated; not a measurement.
{"formula": "Sr6CuRu2O12", "space_group": "C2/m", "property": "lattice thermal conductivity", "of": {"temperature_K": 600}, "method": {"name": "the phonons' Boltzmann equation with three-phonon, four-phonon and isotope scattering but none by spins, and wave-like tunnelling between branches, on forces from r²SCAN", "program": "The DFT code, phono3py 4.13 and FourPhonon 1.3, with our own scripts for the force constants", "known_error": "In our tests near 300 K, some in PBEsol, crystals that were too anharmonic for this method or had imaginary modes came out at 0.3 to 4 times the measured value."}, "notes": ["The crystal is taken as perfectly ordered, and any mixing of its elements on one kind of site, as in a solid solution, would usually lower the conductivity, and greatly if their masses differ widely.", "The forces are those of the antiferromagnetic state that was calculated, at 0 K. Heat that the spins carry is left out, and so is their scattering of phonons. That scattering would lower the lattice's part, above all where the spins are disordered. In our test at 300 K, MnF₂, MnO and MnTe, and NiO and Fe₂O₃ with a U, came out at 0.7 to 1.4 times their measured conductivities, but Cr₂O₃ at 3.4 times.", "An element's sites are numbered in the order in which the structure lists them.", "Wavevectors q are in the reciprocal axes of the conventional cell.", "The remaining notes are on the crystal's structure and ground state.", "r²SCAN can choose the wrong magnetic order, or give one to a crystal that really has none."], "caution": "Some of these results are doubtful; see the notes after them.", "structure": {"cell": {"a": 16.701, "b": 5.567, "c": 6.819, "beta": 114.04}, "sites": [["Sr", "4i", 0.113, 0, 0.709], ["Sr", "4i", 0.2083, 0, 0.2877], ["Sr", "4i", 0.4522, 0, 0.7166], ["Cu", "2a", 0, 0, 0], ["Ru", "4i", 0.3334, 0, 0.0013], ["O", "4e", 0.25, 0.25, 0], ["O", "4i", 0.0536, 0, 0.3208], ["O", "4i", 0.2791, 0, 0.6807], ["O", "4i", 0.3854, 0, 0.3205], ["O", "8j", 0.0873, 0.2601, -0.0005]], "relaxed_in": "r²SCAN", "starting_structure": "a guess, made by putting other elements into another crystal's structure, and relaxing or resizing it with learned potentials"}, "values": {"conductivity_W_per_m_K": null}, "ground_state": {"method": "r²SCAN", "program": "dft", "energy_above_hull_meV_per_atom": 0, "magnetic_order": "antiferromagnetic"}, "notes_on_the_results": {"notes": ["The conductivity isn't settled, since at 600 K the calculated widths of its phonons are on average 9.1% of their frequencies, and we trust this perturbation theory only up to 8%. Without four-phonon scattering, whose calculated rates are unsure once they are so high, the mean width would be 6.0%. The fitted force constants give no imaginary phonon.", "The solution itself came to 1.47 W/(m K), as a mean over directions. That and the figures below may be far off, and count as no values. In our tests, crystals that were too anharmonic mostly came out at 0.4 to 0.9 times their measured conductivities, but CuI at 4 times. The force constants were fitted to the forces in 36 randomly displaced supercells, with Born charges found by perturbation theory with PBEsol+U, on the crystal as relaxed in that, with a U of 7 eV on Cu and 3.5 eV on Ru.", "By direction, the solution came to 1.34 W/(m K) along a, 1.63 along b and 1.43 along c.", "The heat capacity is 2.85 MJ/(m³ K). In displacements as large as classical thermal motion's, the cubic forces are 23% of the harmonic ones. The strongest bonds set that figure, which says little of a loosely held atom. Over all the modes, most of which carry little heat, the phonons' widths are on average 9.1% of their frequencies, and would be 6.0% without four-phonon scattering. Four-phonon collisions make 27% of the scattering of those that carry the heat.", "Half of the heat is carried by phonons below 57 cm⁻¹, and nine tenths below 402, in a spectrum that reaches 764. Half is carried by free paths of over 6.0 nm, in modes that hold 0.73% of the heat capacity. Half is carried by phonons that are faster than 2.9 km/s, and half by those that live longer than 1.8 ps. These medians follow whichever modes still carry the heat, so more scattering can raise them.", "By frequency, in steps of 100 cm⁻¹ from zero, the shares of the heat are 67, 15, 4, 3, 1 and 6%, with 3% above 600. By branch, counted from the lowest at each wavevector, the first 6 carry 25, 28, 10, 2, 2 and 1%, and the other 57 together 33%.", "These are the 8 modes with the largest shares of the heat on this mesh of 294 wavevectors, each with its number of equivalent wavevectors, its frequency, speed and lifetime, and their joint share: branch 2 at q = (0, 1/7, 0), ×2, 28 cm⁻¹, 3.2 km/s, 14 ps, 3.8%; branch 2 at q = (0, 0, 1/7), ×2, 25 cm⁻¹, 3.2 km/s, 15 ps, 3.2%; branch 1 at q = (0, 0, 1/7), ×2, 24 cm⁻¹, 3.1 km/s, 15 ps, 3.0%; branch 3 at q = (0, 1/7, 0), ×2, 49 cm⁻¹, 5.4 km/s, 3.5 ps, 2.7%; branch 2 at q = (1/3, 1/7, 0), ×4, 37 cm⁻¹, 3.3 km/s, 5.7 ps, 2.4%; branch 3 at q = (1/3, 0, 0), ×2, 43 cm⁻¹, 5.7 km/s, 3.3 ps, 2.1%; branch 1 at q = (1/3, 0, −1/7), ×2, 22 cm⁻¹, 2.9 km/s, 11 ps, 1.9%; branch 1 at q = (0, 1/7, 1/7), ×4, 31 cm⁻¹, 3.0 km/s, 5.7 ps, 1.9%. The modes nearest Γ also stand for the longer waves that the mesh misses, so their shares, and those of the lowest frequencies, depend on the mesh. The four-phonon rates are sampled at random, so the lifetime and share of a mode that is scattered mostly that way can be far off.", "It would be 34% higher without four-phonon scattering, the same with one isotope of each element, and the same by relaxation times, which treat every collision as resisting the flow. Tunnelling between modes gives 45% of it, or 0.66 W/(m K), which is left out of the shares of the heat above. Our own correction for the longest sound waves, which phono3py's mesh samples poorly, gives 9% of the conductivity. In grains of 100 nm, whose walls scatter every phonon, it is 1.38 W/(m K), or 94% as much. That includes 0.66 W/(m K) of tunnelling, which was calculated again with the walls' scattering added to the modes' widths. Of the heat in those grains, tunnelling aside, half is carried below 65 cm⁻¹ and nine tenths below 511, and the lowest three branches carry 57%. With tunnelling, the conductivity within such a grain is 1.29 W/(m K) along a, 1.53 along b and 1.32 along c. Tunnelling isn't calculated again for the mean values without four-phonon scattering and with one isotope of each element, but is held at 0.66 W/(m K).", "By the fitted force constants, the lowest optical mode at Γ is 71 cm⁻¹, with 52% of its kinetic energy on Sr (30% on Sr2 and 21% on Sr1) and 40% on O (13% on O4 and 11% on O3); and the lowest mode of the waves that double the cell, at the zone-boundary point q = (1, 0, 0), is 35 cm⁻¹, moving the atoms mostly along b, with 42% of its kinetic energy on Sr (20% on Sr2 and 16% on Sr1), 31% on Ru and 27% on O (10% on O1). Under 40 cm⁻¹ the fit can be off by tens of cm⁻¹, and can hide a weak instability. A mode can be low because its atoms are heavy, so these shares needn't show which atom is held most loosely.", "At 600 K its phonons are strongly damped. Heat then also shifts their frequencies, which is left out, and can change the value by a third or more. This cell is nearly made up of copies of a smaller one, whose branches it folds together, so tunnelling's share isn't settled. In our test, on structures that a learned potential relaxed and with its forces, practically pure MgO, Si and AlN in cells of 16 to 64 atoms got 11 to 25% less conductivity than in their own cells, and up to 22% of it counted as tunnelling, against under 1%.", "A separate calculation of its harmonic spectrum, by frozen waves, found no imaginary mode at its own wavevectors.", "The remaining notes are on the crystal's structure and ground state.", "Without a U, the gap in r²SCAN of a compound with moments on an open d shell can be several times too narrow.", "The ground state leaves out spin–orbit coupling, which is strong on Ru, and can change or remove the moments, and with them the order and any gap."]}, "run_times": {"this_property": ["Drawing of randomly displaced supercells: 3 s on 4 vCPUs (Intel Xeon).", "r²SCAN single point, 40 runs (spin-polarised): from 47 s (126 atoms, 4 k-points) to 5.9 min (210 atoms, 4 k-points) on 16 vCPUs (Intel Xeon), summing to 97 min.", "PBEsol+U single point, 3 runs (42 atoms, spin-polarised): from 10 s (24 k-points) to 39 s (100 k-points) on 16 vCPUs (Intel Xeon), summing to 68 s.", "PBEsol+U search for the lowest filling of the orbitals (42 atoms, 9 k-points, spin-polarised, light settings): 3.8 min on 4 vCPUs (Intel Xeon).", "PBEsol+U relaxation (42 atoms, 24 k-points, spin-polarised, 6 steps): 32 s on 16 vCPUs (Intel Xeon).", "PBEsol+U single point with band energies, 2 runs (42 atoms, 100 k-points, spin-polarised): 71 s (bands at 10 k-points) and 1.8 min (bands at 63 k-points) on 16 vCPUs (Intel Xeon).", "PBEsol+U DFPT permittivity and Born charges with their ground state (42 atoms, 36 k-points, further k-points of its own for the field's response, spin-polarised): 5.1 min on 16 vCPUs (Intel Xeon).", "phono3py and FourPhonon, phonon Boltzmann transport with three-phonon scattering and randomly sampled four-phonon processes, after a fit of force constants to given forces (21 atoms, 294 three-phonon q-points): 6.8 min on 16 vCPUs (AMD EPYC).", "Together these used 30 vCPU-hours."]}}